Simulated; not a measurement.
{"formula": "Sr2ZnWO6", "space_group": "I4/m", "property": "Seebeck coefficient against doping and temperature", "of": {"carriers": "electrons"}, "method": {"name": "Boltzmann equation at a constant relaxation time, on r²SCAN's bands with spin–orbit coupling", "program": "The DFT code and BoltzTraP2 26.3.1"}, "notes": ["BoltzTraP2 interpolated the bands from 415 k-points that symmetry leaves distinct, and misses further points near the edges by about 1 meV.", "Each mass is that of one parabolic band with as many electrons and the same conductivity or Seebeck coefficient.", "The values without an axis are for grains of all orientations side by side.", "While one sign of carrier conducts, the coefficient depends on how the relaxation time changes with energy, and not on its length. The second set of values has scattering in proportion to the density of states, which in doped crystals missed measurements by more, nearly always falling short, and sometimes had the wrong sign.", "Doping only moves the Fermi level in the static crystal's bands, which is crude at 10²¹ per cm³. Phonon drag and polarons are left out, and whether the crystal can be so doped or so heated isn't calculated.", "The remaining notes are on the crystal's structure and ground state.", "In a wide-gap oxide of Ti, V, Nb, Ta, Mo or W, the gap in r²SCAN is typically 0 to 15% below the measured edge of absorption, by our tests."], "caution": "Some of these results are doubtful; see the notes after them.", "values": {"net_doping_per_cm3": [1e+18, 1e+19, 1e+20, 1e+21], "seebeck_coefficient_microvolt_per_K": {"300 K": [-697, -499, -305, -137], "600 K": [-792, -593, -396, -204], "900 K": [-831, -633, -435, -238]}, "seebeck_coefficient_with_scattering_by_density_of_states_microvolt_per_K": {"300 K": [-618, -420, -226, -61], "600 K": [-721, -522, -325, -138], "900 K": [-780, -582, -384, -192]}, "seebeck_coefficient_by_axis_microvolt_per_K": {"a": {"300 K": [-696, -498, -304, -138], "600 K": [-797, -599, -402, -211], "900 K": [-838, -640, -442, -246]}, "c": {"300 K": [-698, -500, -305, -136], "600 K": [-786, -588, -390, -197], "900 K": [-823, -625, -427, -229]}}, "conductivity_over_relaxation_time_1e18_per_ohm_m_s": {"300 K": [0.011, 0.11, 1.1, 9.3], "600 K": [0.0073, 0.073, 0.72, 6.5], "900 K": [0.0052, 0.052, 0.51, 4.8]}, "conductivity_over_relaxation_time_by_axis_1e18_per_ohm_m_s": {"a": {"300 K": [0.0083, 0.082, 0.81, 6.8], "600 K": [0.0055, 0.055, 0.55, 5.0], "900 K": [0.0041, 0.041, 0.4, 3.8]}, "c": {"300 K": [0.017, 0.17, 1.6, 14], "600 K": [0.011, 0.11, 1.1, 9.5], "900 K": [0.0074, 0.074, 0.73, 6.8]}}, "fermi_level_above_the_conduction_band_bottom_eV": {"300 K": [-0.14, -0.08, -0.02, 0.06], "600 K": [-0.36, -0.24, -0.12, 0.01], "900 K": [-0.6, -0.42, -0.24, -0.06]}, "conductivity_mass_in_electron_masses": {"300 K": [2.5, 2.6, 2.6, 3.0], "600 K": [3.9, 3.9, 3.9, 4.3], "900 K": [5.5, 5.5, 5.5, 5.9]}, "seebeck_mass_in_electron_masses": {"300 K": [4.8, 4.8, 4.9, 5.4], "600 K": [5.0, 5.0, 5.0, 5.0], "900 K": [4.6, 4.6, 4.5, 4.4]}, "highest_power_factor_over_relaxation_time_1e10_W_per_m_K2_s": {"300 K": 17, "600 K": 27, "900 K": 27}, "doping_at_that_power_factor_per_cm3": {"300 K": 9e+20, "600 K": 1e+21, "900 K": 1e+21}, "seebeck_coefficient_at_that_power_factor_microvolt_per_K": {"300 K": -142, "600 K": -204, "900 K": -238}, "gap_of_these_bands_eV": 3.33}, "structure": {"cell": {"a": 5.575, "c": 8.031}, "sites": [["Sr", "4d", 0, 0.5, 0.25], ["Zn", "2a", 0, 0, 0], ["W", "2b", 0, 0, 0.5], ["O", "4e", 0, 0, 0.2609], ["O", "8h", 0.2187, 0.3024, 0]], "relaxed_in": "r²SCAN", "starting_structure": "a calculated one from the Materials Project"}, "ground_state": {"method": "r²SCAN", "program": "dft", "energy_above_hull_meV_per_atom": 0, "magnetic_order": "none"}, "notes_on_the_results": {"notes": ["The bands have a gap of 3.33 eV, against a gap of 3.41 eV without spin–orbit coupling.", "Within 0.3 eV of their bottom, the conduction bands have minima at the zone-boundary point k = (0.5, 0.5, 0) (2 valleys), at the zone-boundary point k = (0, 0, 1) (one valley, 0.11 eV higher) and at Γ (one valley, 0.16 eV higher). Here k is in the reciprocal axes of the conventional cell. Valleys with a barrier of under 15 meV between them count as one.", "The highest power factor is sought among the dopings of 10¹⁷ to 10²¹ per cm³ that give the coefficient the carriers' own sign, and leave the Fermi level within 0.5 eV of the gap. At 600 and 900 K it is still rising at one of those limits."], "on_the_method": {"known_error": "In our only tests with gaps over 1 eV in r²SCAN, on three oxides and TiCoSb, whose gaps reach 2.2 eV, it fell short of all 14 measured coefficients, typically by a third."}}, "run_times": {"this_property": ["r²SCAN+SOC single point with band energies, 3 runs (10 atoms, 4×4×4 k-mesh): from 11 s (bands at 48 k-points) to 27 s (bands at 279 k-points) on 16 vCPUs (AMD EPYC), summing to 54 s.", "BoltzTraP2, band interpolation and Boltzmann transport (10 atoms, 9 bands, 415 irreducible k-points): 7 s on 4 vCPUs (Intel Xeon).", "BoltzTraP2, band interpolation and search for valleys (10 atoms, 9 bands, 415 irreducible k-points): 3 s on 4 vCPUs (Intel Xeon).", "Together these used 15 vCPU-minutes."]}}